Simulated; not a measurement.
{"step": "Ni(iPr-amd)2* → Ni(iPr-amd)* + iPr-amd*", "covered_by": "C2H5*, 5 in the cell, or 3.0 a nm²", "abbreviations": {"iPr-amd": "N,N'-diisopropylacetamidinate, C8H17N2"}, "face": "NiAl(110)", "about": "Part of a network of reactions for the thermal atomic layer deposition of NiAl on itself. The slab was cut from the crystal at rev-vdW-DF2's lattice (a = 2.881 Å), and is 6.2 Å thick, with its lowest 50% of atoms held and Al and Ni outermost. In rev-vdW-DF2 it had the lowest surface energy of 8 endings of 5 low-index faces that aren't polar, each in its smallest cell, at chemical potentials midway between those of the film's equilibria with its two neighbouring solids. In rev-vdW-DF2's tests of this slab with Cl, CO and an adatom, a finer k-mesh than the energies' moved an energy of adsorption by up to 0.02 eV (1.2%), a wider cell (where the site was the same) by 0.01 eV (1.1%), and more held layers by 0.04 eV (2.9%), where the percentages are of those energies' mean size.", "method": "Plane-wave PAW DFT in our DFT code. rev-vdW-DF2 made the structures and vibrations, from starts that learned potentials proposed, and r²SCAN+rVV10, optB88-vdW and RPBE are single points on those structures. optB88-vdW is close kin to rev-vdW-DF2, so their agreement shows little. RPBE has no dispersion, so it binds large fragments too weakly, to the slab and to each other. A star marks what is adsorbed. Energies are electronic, with no zero-point energy unless they say so. PET-MAD ran with D3 dispersion. The slab is Al56Ni56, with its lowest 56 atoms held, in a cell of 1.64 nm² by 25 Å, with a dipole correction. Its k-mesh is 2×2 shifted for structures and 3×3 for energies, which are extrapolated from a Gaussian smearing of 0.2 eV. Each energy had a search for lower electronic states. rev-vdW-DF2's also tested for a magnet, and the other methods have spin only where it found one. In a bond or a structure the slab's atoms are marked (s) and the layer's (l), and z is from the slab's highest atom under the layer alone. Atoms count as bonded within 1.22 times the sum of their covalent radii plus 0.1 Å, and hollows of different stacking aren't told apart. Wavenumbers are with the slab held still, so by the reduced mass the stretch of a bond to one of its atoms is too low, by up to about half where that atom is much the lighter. The layer is held still too, so the stretch of a heavy atom's bond to one of its light atoms can be several times too low. The layer's copies are spectators, and whatever the equation names is added to them. Every structure has that same count, which stay whole on the slab but are arranged anew, and its energy is taken against the layer alone, as its own search arranged it, which needn't be the lowest way. What is added can squeeze the spectators into the rest of a small cell, which can cost more than on a wide face at this coverage. Only a metal atom that is added, bare or in a complex, may bond to spectators, and not if one of its ligands is their like. Any other bond to one counts as another species, and so as another step. Whether such a layer would form, or last at a process's temperature, isn't tested here. Each reactant and product is at its lowest found, in a cell of its own with the whole layer. But Ni(iPr-amd)2* was sought by landing the free molecule, so a lower form may lie behind a barrier. A path may pass through such a form, and the values still count from the given one.", "the_layer_alone_in_rev-vdW-DF2": {"copies_by_their_bonds": {"C to 1 Al": 3, "C to 1 Al and 1 Ni": 2}}, "search": "The learned potential PET-MAD began 64 scans, tried tops in 64 further arrangements of the spectators, and refined the lowest. A further search put DFT's top on the clean face among the spectators. DFT tried only the lowest few paths, and a lower one may exist. Moves between sites, of the spectators too, are taken to be faster than the step.", "known_errors": ["Against 15 barriers of small molecules on Ru, Rh, Ir and NiAl, derived from measurements (three are those of functionals that match molecular beams, one of them RPBE), the mean absolute error was 0.41 eV (46% of the mean size) in rev-vdW-DF2, 0.50 (55%) in r²SCAN+rVV10, 0.35 (39%) in optB88-vdW and 0.16 (18%) in RPBE. On average rev-vdW-DF2 put the 7 from the gas 0.56 eV (77%) too low, the 5 splittings on the surface 0.29 eV (31%) too low and the 3 recombinations 0.28 eV (22%) too high. In rev-vdW-DF2, 29 differences between them of over 0.2 eV (0.87 on average) were 58% off, and 86% had the right sign. So rev-vdW-DF2 missed our pass mark (0.2 eV and 25%, with differences under 50% off and 85% right in sign). RPBE met it. Trends between faces are barely tested. No measured case had a halogen, a precursor or a large ligand, or was on Mo or a silicide.", "In all 26 whole reactions that were checked against tabulated enthalpies (of metal halides, carbonyls and RuO₄), all four methods put the way from the gaseous precursor to the film too far uphill, by a mean 1.6 to 1.9 eV a molecule (47% to 57% of the mean size). Their spread doesn't show this error, and how it's shared among the steps is unknown.", "That check is of clean faces. Among spectators only two values were checked, water's binding among O on Ru and CO's barrier to burning among O on Rh (with 0.44 of a layer, against the measured 0.5), and the mean absolute error was 0.18 eV (20% of the mean size) in rev-vdW-DF2, 0.33 (37%) in r²SCAN+rVV10, 0.18 (21%) in optB88-vdW and 0.27 (30%) in RPBE. These are too few for a pass.", "A lower arrangement may exist. A fragment that is no step's reactant has seldom had such a start.", "Of 161 random states and tops on covered faces, a search twice as long from another seed found one lower by over 0.1 eV for 29 (18%), by 1.12 eV at most, and only a higher one for 25. It found one for 1 of the 2 that had none.", "In 14 random cases with no spin in the narrower cells, VASP's r²SCAN+rVV10 gave the saddles' heights over their two ends within 0.008 eV of this program's on average (1.0% of their mean size), and 0.04 eV at worst."], "outcome": "The top is a saddle that was converged on DFT's forces, with a negative curvature along its mode. DFT relaxations from its two sides gave the structures before and after it. Those could stop at 0.05 eV/Å, so either may be a shelf and no true minimum. It's the highest point of a path of several stages, not all of which DFT followed. The reactants are still whole on both sides of this saddle, so it only changes how they're bound. A further search went on from there towards the products, and its top lies 0.21 eV lower in rev-vdW-DF2.", "top_above_the_reactants_eV": {"covered": {"rev-vdW-DF2": 0.42, "r²SCAN+rVV10": 0.76, "optB88-vdW": 0.29, "RPBE": 0.24, "range": "0.52 eV, 122% of their mean size (0.47 eV without RPBE)"}, "clean": {"rev-vdW-DF2": 0.21, "r²SCAN+rVV10": 0.03, "optB88-vdW": 0.19, "RPBE": 0.27}}, "top_above_the_free_molecule_eV": {"covered": {"rev-vdW-DF2": -0.94, "r²SCAN+rVV10": -0.66, "optB88-vdW": -1.58, "RPBE": 3.16, "range": "4.74 eV, 299% of their mean size (0.92 eV without RPBE)", "signs": "differ, but only by RPBE's"}, "clean": {"rev-vdW-DF2": -1.86, "r²SCAN+rVV10": -2.19, "optB88-vdW": -2.18, "RPBE": 1.26}}, "rise_of_the_top_from_the_clean_face_eV": {"rev-vdW-DF2": 0.92, "r²SCAN+rVV10": 1.54, "optB88-vdW": 0.6, "RPBE": 1.9, "range": "1.30 eV, 105% of their mean size (0.94 eV without RPBE)", "signs": "agree"}, "rates": {"about": "By transition-state theory, at kT/h over the highest in free energy of the top and the two sides, with no tunnelling, diffusion or count of equivalent paths. Where two fragments meet, a constant is per site, and is to be multiplied by both coverages. The adsorbate's atoms vibrate harmonically on a rigid slab, with imaginary modes and those under 50 cm⁻¹ raised to that, which understates the entropy of what is loosely bound. They leave out the layer's own vibrations and the entropy of its arrangements. The products apart have no energy here, so no rise to them is counted.", "°C": [200, 300, 400], "forward": {"rev-vdW-DF2_zero_point_change_to_the_top_eV": 0.0, "rev-vdW-DF2_prefactor_over_the_top_at_300_°C_per_s": "9.6e+12", "log10_rate_constant_per_s": {"rev-vdW-DF2": [8.5, 9.3, 9.9], "r²SCAN+rVV10": [4.8, 6.3, 7.3], "optB88-vdW": [9.9, 10.4, 10.8], "RPBE": [10.5, 10.9, 11.3], "range": [5.7, 4.6, 4.0], "range_without_RPBE": [5.1, 4.1, 3.5]}}, "from_the_gas": {"about": "Of an ideal gas that is trapped at every collision, and then either leaves or takes this step, on 15 sites a nm². It assumes a free way to where the path begins, which may be a ready hole in the layer, so the real chance may be orders of magnitude lower.", "collisions_per_site_and_s_at_10_Pa": [4400.0, 4000.0, 3700.0], "log10_chance_per_collision_if_the_way_in_is_free": {"rev-vdW-DF2": [-0.6, -2.1, -3.2], "r²SCAN+rVV10": [-3.6, -4.6, -5.3], "optB88-vdW": [0.0, 0.0, 0.0], "RPBE": [-44.2, -38.2, -33.9], "range": [44.2, 38.2, 33.9], "range_without_RPBE": [3.6, 4.6, 5.3]}}}, "in_rev-vdW-DF2": {"apart": {"Ni(iPr-amd)2*": "Ni to 2 Al and 2 Ni; N to 1 Al (×2)"}, "along_the_path": {"before": {"eV_against_the_top_on_the_structures_mesh": -0.26, "parting_Ni1–N7_Å": 2.1, "bonded": "Ni to 2 Al and 1 Ni; N to 1 Al (×2)"}, "top": {"eV_against_the_top_on_the_structures_mesh": 0.0, "parting_Ni1–N7_Å": 1.99, "bonded": "Ni to 2 Al and 1 Ni; N to 1 Al (×2)"}, "after": {"eV_against_the_top_on_the_structures_mesh": -0.28, "parting_Ni1–N7_Å": 1.98, "bonded": "Ni to 2 Al and 1 Ni; N to 1 Al; N to 2 Al"}}, "at_the_top": {"bonds_to_the_slab_Å": {"Ni1–Al(s)": [2.44, 2.76], "Ni1–Ni(s)": [2.6], "N7–Al(s)": [2.01], "N34–Al(s)": [2.04]}, "own_bonds_Å": {"C2–C6": 1.49, "Ni1–N7": 1.99, "C6–N7": 1.44, "N7–C8": 1.52, "C8–C10": 1.51, "C8–C14": 1.53, "C6–N18": 1.29, "N18–C19": 1.48, "C19–C21": 1.52, "C19–C25": 1.53, "C29–C33": 1.51, "C33–N34": 1.37, "N34–C35": 1.49, "C35–C37": 1.53, "C35–C41": 1.52, "Ni1–N45": 1.93, "C33–N45": 1.32, "N45–C46": 1.49, "C46–C48": 1.54, "C46–C52": 1.53}, "bader_charge_e": -1.26, "bader_charges_e": {"Ni1": 0.18, "C2": -0.01, "C6": 0.96, "N7": -1.25, "C8": 0.3, "C10": 0.0, "C14": 0.01, "N18": -1.12, "C19": 0.34, "C21": 0.03, "C25": 0.02, "C29": 0.01, "C33": 0.98, "N34": -1.35, "C35": 0.32, "C37": 0.01, "C41": -0.0, "N45": -1.11, "C46": 0.33, "C48": 0.01, "C52": 0.02}, "work_function_eV": {"the_layer_alone": 4.17, "with_it": 3.45}, "wavenumbers_cm-1": "53i 36i 61 66 71 84 88 92 99 102 114 117 120 125 133 143 152 161 167 174 186 189 195 213 218 222 240 246 254 262 276 285 291 300 313 320 340 342 360 372 383 409 418 440 447 451 455 484 499 552 573 587 591 646 700 779 782 789 795 864 869 892 896 899 906 909 914 921 928 933 940 950 974 998 1001 1012 1021 1076 1090 1101 1104 1116 1117 1125 1131 1139 1151 1157 1161 1209 1264 1276 1283 1291 1296 1317 1329 1334 1337 1341 1342 1344 1344 1349 1356 1360 1364 1366 1382 1407 1412 1412 1413 1417 1420 1423 1429 1430 1435 1439 1440 1442 1448 1451 1454 1455 1458 1462 1476 1523 1611 2813 2894 2895 2906 2924 2933 2934 2941 2942 2944 2944 2958 2967 2982 2986 2997 2999 3005 3006 3007 3013 3014 3014 3015 3024 3029 3031 3034 3037 3039 3043 3054 3087 3153", "to_the_nearest_spectators_Å": ["H36–H(l) 2.00", "H24–H(l) 2.09", "H11–H(l) 2.13"], "structure_Å": "Ni1 0.00 0.00 2.15; C2 2.97 2.57 3.10; H3 3.75 2.10 3.71; H4 3.40 2.72 2.09; H5 2.75 3.55 3.52; C6 1.77 1.70 2.97; N7 1.94 0.40 2.37; C8 2.73 -0.43 3.37; H9 3.69 0.10 3.52; C10 3.09 -1.80 2.84; H11 3.83 -1.74 2.03; H12 3.52 -2.41 3.66; H13 2.22 -2.33 2.43; C14 2.03 -0.52 4.73; H15 2.59 -1.20 5.38; H16 1.01 -0.92 4.61; H17 1.96 0.45 5.23; N18 0.58 1.94 3.41; C19 0.34 3.18 4.18; H20 0.87 4.02 3.71; C21 -1.15 3.53 4.19; H22 -1.30 4.55 4.57; H23 -1.71 2.84 4.84; H24 -1.57 3.47 3.18; C25 0.85 3.02 5.62; H26 0.36 2.17 6.12; H27 1.94 2.86 5.65; H28 0.63 3.93 6.20; C29 -3.02 -2.56 3.67; H30 -2.59 -3.06 4.55; H31 -3.54 -3.32 3.08; H32 -3.76 -1.85 4.04; C33 -1.95 -1.92 2.84; N34 -1.20 -2.72 2.02; C35 -0.66 -3.97 2.61; H36 0.02 -4.33 1.81; C37 0.18 -3.71 3.86; H38 0.75 -4.62 4.12; H39 -0.45 -3.46 4.73; H40 0.89 -2.90 3.71; C41 -1.64 -5.11 2.88; H42 -2.31 -5.27 2.02; H43 -2.24 -4.97 3.79; H44 -1.05 -6.03 3.02; N45 -1.69 -0.62 2.83; C46 -2.47 0.34 3.66; H47 -2.12 1.31 3.27; C48 -4.00 0.36 3.54; H49 -4.35 1.37 3.76; H50 -4.52 -0.30 4.25; H51 -4.33 0.10 2.52; C52 -2.03 0.23 5.12; H53 -2.53 1.00 5.73; H54 -0.94 0.37 5.21; H55 -2.30 -0.75 5.54; Al(s) 2.13 0.11 0.39; Al(s) -0.23 -1.78 0.49; Ni(s) -0.18 0.76 -0.33; H(l) 1.09 -6.01 2.00; H(l) -0.29 4.60 1.98; H(l) 5.70 -0.72 2.05"}}, "notes": ["The two faces' tops are bound in unlike ways, so their difference includes a change of path.", "In RPBE the reactant lies above the free molecule at this structure, so barriers and rates from that state mean little there."], "doubts": ["The barrier to getting through the layer from the gas has no estimate here, and may be what limits this step."], "notes_on_the_results": {"doubts": ["The top, with the layer, moves an atom of the slab by about 0.84 Å, so it doesn't simply lie on the face as that was cut."]}, "run_times": ["a search for a fragment's layers with the learned potential PET-MAD (238 atoms): 16,288 s on 16 vCPUs (Intel Xeon).", "anneals by molecular dynamics, and relaxations with a learned potential, and not DFT (147 atoms): 121 s on one shared H100.", "relaxations with a learned potential, and not DFT (147 atoms): 2 s on one shared H100.", "rev-vdW-DF2 relaxation of a slab in our DFT code, 5 runs (147 atoms): 197 to 817 s each on 16 vCPUs (AMD EPYC, Intel Xeon).", "rev-vdW-DF2 single point on a slab in our DFT code, with a search for lower electronic states, 2 runs (147 atoms): 119 to 397 s each on 16 vCPUs (AMD EPYC, Intel Xeon).", "a search for a fragment's poses with the learned potential PET-MAD (167 atoms): 935 s on 16 vCPUs (AMD EPYC).", "a search for a step's saddles with the learned potential PET-MAD, 4 runs (167 to 202 atoms): 968 to 8,482 s each on 16 vCPUs (AMD EPYC, Intel Xeon).", "a search for a fragment's poses among spectators with the learned potential PET-MAD (202 atoms): 1,341 s on 16 vCPUs (AMD EPYC).", "rev-vdW-DF2 search for a saddle and its ends in our DFT code, with the learned potential PET-MAD choosing the steps, 2 runs (202 atoms): 1,589 to 15,036 s each on 16 vCPUs (AMD EPYC).", "r²SCAN+rVV10 single point on a slab in our DFT code, with a search for lower electronic states (147 atoms): 1,026 s on 16 vCPUs (Intel Xeon).", "optB88-vdW single point on a slab in our DFT code, with a search for lower electronic states (147 atoms): 163 s on 16 vCPUs (Intel Xeon).", "RPBE single point on a slab in our DFT code, with a search for lower electronic states (147 atoms): 55 s on 16 vCPUs (AMD EPYC).", "rev-vdW-DF2 single point on a slab in our DFT code, with a search for lower electronic states (202 atoms): 834 s on 32 vCPUs (Intel Xeon).", "r²SCAN+rVV10 single point on a slab in our DFT code, with a search for lower electronic states (202 atoms): 204 s on 32 vCPUs (Intel Xeon).", "optB88-vdW single point on a slab in our DFT code, with a search for lower electronic states (202 atoms): 131 s on 32 vCPUs (Intel Xeon).", "RPBE single point on a slab in our DFT code, with a search for lower electronic states (202 atoms): 76 s on 32 vCPUs (Intel Xeon).", "rev-vdW-DF2 force constants of an adsorbate by finite differences in our DFT code, 10 runs (202 atoms): 1,759 to 6,205 s each on 16 vCPUs (AMD EPYC, Intel Xeon)."]}